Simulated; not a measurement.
{"formula": "Sr3P14", "space_group": "P2_1/c", "property": "dielectric response", "method": {"name": "r²SCAN perturbation theory, at 0 K", "program": "dft", "known_error": "In our tests against measurements, in r²SCAN, electronic permittivities of main-group and closed-shell compounds were typically 4% too high (65 crystals), and static ones under 20 were 4% off (85, mostly measured at room temperature)."}, "notes": ["The indices and the reflectance, at normal incidence, hold well below the gap and above the vibrations, and the polarisability is by Clausius and Mossotti's relation. A single permittivity is a mean over directions, and the single index and the reflectance follow from the mean electronic permittivity. The principal indices are listed lowest first, and the birefringence is their spread.", "Tensors have x along a and y in the plane of a and b, and a Born tensor is that of the atom at its site's listed position, with a row for each direction of the field. An element's sites are numbered in the structure's order.", "The listed frequencies are harmonic, at Γ and transverse, with each degenerate set given once. Stability away from Γ wasn't calculated.", "The remaining notes are on the crystal's structure and ground state.", "The gap in r²SCAN is typically 20 to 30% too narrow, by our tests."], "caution": "Some of these results are doubtful; see the notes after them.", "values": {"static_permittivity": 13.3, "electronic_permittivity": 7.12, "ionic_permittivity": 6.15, "refractive_index": 2.67, "principal_refractive_indices": [2.601, 2.65, 2.755], "birefringence": 0.154, "reflectance_below_the_gap": 0.207, "electronic_polarisability_Å3_per_formula_unit": 64.9, "static_permittivity_tensor": [[12.8, 0, 1.3], [0, 12.8, 0], [1.3, 0, 14.2]], "electronic_permittivity_tensor": [[7.34, 0, 0.28], [0, 6.76, 0], [0.28, 0, 7.27]], "born_charges_e": [{"site": "Sr1", "mean": 2.95, "tensor": [[2.93, -0.23, 0.48], [0.09, 3.17, -0.47], [0.3, -0.4, 2.75]]}, {"site": "Sr2", "mean": 2.75, "tensor": [[2.7, 0.38, -0.37], [0.37, 2.76, -0.1], [-0.37, -0.24, 2.78]]}, {"site": "P1", "mean": -0.08, "tensor": [[0.04, 0.15, -0.11], [0.08, 0.05, -0.1], [-0.11, 0.1, -0.33]]}, {"site": "P2", "mean": -1.21, "tensor": [[-1.05, 0.04, 0.32], [-0.05, -1.34, -0.05], [0.32, 0, -1.25]]}, {"site": "P3", "mean": -0.4, "tensor": [[-0.29, 0.03, -0.16], [-0.16, -0.78, -0.1], [-0.08, -0.31, -0.12]]}, {"site": "P4", "mean": -0.45, "tensor": [[-0.48, -0.02, 0.43], [-0.14, -0.15, -0.07], [0.54, 0.05, -0.72]]}, {"site": "P5", "mean": 0.11, "tensor": [[-0.33, 0.45, -0.38], [0.25, 0.18, -0.04], [-0.2, -0.12, 0.48]]}, {"site": "P6", "mean": -1.08, "tensor": [[-1.34, -0.21, 0.04], [-0.33, -1.01, -0.2], [-0.1, -0.21, -0.87]]}, {"site": "P7", "mean": -1.12, "tensor": [[-0.72, -0.38, -0.01], [-0.3, -1.3, 0.09], [-0.16, -0.02, -1.35]]}], "infrared_active_frequencies_cm-1": [36, 51, 55, 55, 70, 76, 81, 84, 84, 91, 91, 93, 103, 104, 108, 114, 115, 123, 126, 135, 140, 219, 220, 234, 234, 250, 252, 284, 284, 292, 293, 312, 313, 315, 318, 343, 343, 386, 387, 415, 415, 419, 424, 431, 433, 453, 453, 462, 464, 468, 471], "permittivity_that_each_adds": [0.4, 0.63, 0.88, 0.0, 0.04, 0.45, 0.2, 0.09, 0.46, 0.66, 0.02, 0.2, 0.01, 0.26, 0.02, 0.01, 0.87, 0.32, 0.05, 0.19, 0.0, 0.04, 0.0, 0.0, 0.13, 0.06, 0.04, 0.01, 0.01, 0.0, 0.0, 0.0, 0.0, 0.0, 0.0, 0.01, 0.0, 0.01, 0.0, 0.02, 0.01, 0.0, 0.01, 0.0, 0.0, 0.0, 0.01, 0.0, 0.0, 0.0, 0.0], "other_optical_frequencies_cm-1": [47, 50, 53, 55, 66, 70, 75, 83, 90, 94, 97, 98, 101, 106, 120, 122, 133, 139, 221, 222, 236, 238, 250, 253, 283, 285, 292, 293, 315, 316, 316, 319, 340, 341, 387, 388, 415, 416, 420, 424, 433, 433, 453, 455, 463, 466, 471, 473], "highest_polar_longitudinal_frequency_cm-1": 471}, "structure": {"cell": {"a": 6.386, "b": 12.804, "c": 11.782, "beta": 122.72}, "sites": [["Sr", "2a", 0, 0, 0], ["Sr", "4e", 0.1954, 0.1578, 0.3872], ["P", "4e", 0.0273, 0.1472, 0.6461], ["P", "4e", 0.2454, 0.2273, 0.1376], ["P", "4e", 0.2526, 0.0021, 0.684], ["P", "4e", 0.2792, 0.0822, 0.859], ["P", "4e", 0.3796, 0.7079, 0.7287], ["P", "4e", 0.3888, 0.6758, 0.5485], ["P", "4e", 0.4266, 0.5516, 0.8186]], "relaxed_in": "r²SCAN", "starting_structure": "a calculated one from the Materials Project"}, "ground_state": {"method": "r²SCAN", "program": "dft", "energy_above_hull_meV_per_atom": 3, "magnetic_order": "none"}, "notes_on_the_results": {"notes": ["The k-mesh may be coarse for the vibrations. It wasn't refined further, since a small error in their forces would change the static permittivity by under 4%.", "Of the 6.15 that the ions add to the mean permittivity, 0.88 comes from the vibration at 55 cm⁻¹ (kinetic energy 82% Sr and 18% P), 0.87 from that at 115 cm⁻¹ (56% Sr and 44% P) and 0.66 from that at 91 cm⁻¹ (61% P and 39% Sr). The lowest vibration that adds 0.1 or more is at 36 cm⁻¹ (78% Sr and 22% P), and adds 0.40. The polar vibrations' mean frequency, weighted by what each adds and taken over inverse squares, is 69 cm⁻¹.", "The lowest optical vibration's kinetic energy is 78% Sr and 22% P, and the highest one's 100% P.", "The structure's symmetry forbids piezoelectricity."]}, "run_times": {"this_property": ["r²SCAN DFPT Γ-point phonons, permittivity and Born charges with their ground state (34 atoms, 24 k-points, further k-points of its own for the field's response): 5.3 min on 16 vCPUs (Intel Xeon)."]}}